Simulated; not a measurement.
{"formula": "PaHfSe4", "space_group": "C2/m", "property": "refractive index and optical absorption", "method": {"name": "r²SCAN+rVV10 by independent particles, moved to HSE06's gap, without excitons, local fields, phonons or spin–orbit coupling", "program": "dft", "known_error": "In our test on PbTe, whose gap spin–orbit coupling nearly closes, this method falsely made it a solar cell of 28% efficiency."}, "notes": ["Spin–orbit coupling, which is left out, splits a partly filled f shell, and may change the gap and this spectrum markedly.", "The onsets share the error of HSE06's gap. We have no test on such magnets, and in our tests on four magnetic dioxides of actinides HSE06 missed the measured gap by 0.3 eV on average.", "The remaining notes are on the crystal's structure and ground state.", "Few compounds of Pa have been made, so a missing competing phase is likelier than usual.", "A partly filled 5f shell has several states in r²SCAN, and a calculation can end in one that is up to 0.1 eV per atom above the lowest, with another gap and another ranking of the magnetic orders.", "r²SCAN puts the filled 5f levels of protactinium too high and the empty ones too low, so the real gap may be much wider than r²SCAN's.", "The ground state's two gaps alone don't show whether spin–orbit coupling has inverted the bands.", "With spin–orbit coupling a gap in r²SCAN+rVV10 is usually too narrow, unless the bands are inverted, so it needn't be nearer the real one than the gap without.", "r²SCAN+rVV10 can choose the wrong magnetic order, or give one to a crystal that really has none."], "caution": "Some of these results are doubtful; see the notes after them.", "values": {"refractive_index_at_long_wavelengths": 2.76, "electronic_permittivity": 7.63, "refractive_index_at_589_nm": 2.42, "refractive_index_at_589_nm_by_polarisation": {"at 12° from c": 2.25, "along b": 2.49, "at 17° from a": 2.53}, "birefringence_at_long_wavelengths": 0.513, "birefringence_at_589_nm": 0.281, "abbe_number": null, "onset_of_direct_absorption_at_1_per_μm_eV": 1.52, "onset_above_band_gap_eV": 0.03, "onset_of_direct_absorption_at_10_per_μm_eV": 1.69, "direct_absorption_at_589_nm_per_μm": 3.5, "efficiency_of_an_ideal_solar_cell_0.5_μm_thick_by_direct_absorption_percent": 29.7}, "structure": {"cell": {"a": 14.139, "b": 3.963, "c": 6.921, "beta": 118.63}, "sites": [["Pa", "2a", 0, 0, 0], ["Hf", "2d", 0, 0.5, 0.5], ["Se", "4i", 0.1223, 0, 0.7713], ["Se", "4i", 0.3734, 0, 0.6872]], "relaxed_in": "r²SCAN+rVV10", "starting_structure": "a calculated one from the Alexandria database"}, "ground_state": {"method": "r²SCAN+rVV10", "program": "dft", "energy_above_hull_meV_per_atom": 80, "magnetic_order": "antiferromagnetic"}, "notes_on_the_results": {"notes": ["Spin–orbit coupling takes much of r²SCAN+rVV10's gap, so this spectrum, which lacks it, may be far from the real one.", "Every transition is moved up by 1.17 eV, which makes the least direct gap 1.52 eV, as in HSE06. The band gap in HSE06 is 1.48 eV, and without phonons nothing is absorbed between the two.", "The transition across r²SCAN+rVV10's least direct gap is weak: its Kane energy 2|p|²/m is 0.05 eV, as a mean over polarisations. The first transition at that point whose mean Kane energy is 1 eV or more lies 2.23 eV higher.", "Some polarisation reaches 1 per μm at 1.52 eV, and at 1.71 eV all of them do, a spread of 0.19 eV. The first polarisation lies at 4° from c and the last perpendicular to the bc plane, 86° apart.", "Up to 9 eV, the mean ε₂, smoothed by 0.1 eV, has peaks of 4.2 at 1.8 eV, 12 at 4.1 eV, 7.9 at 7.2 eV and 7.5 at 8.3 eV.", "Light of 589 nm lies above the direct gap, so the index there is the real part of a complex one, which we haven't tested and which can change fast with the wavelength. The mean index doesn't rise from 656 nm to 486, where it is 2.93 and 2.75, so it has no Abbe number.", "Sunlight (AM1.5G) offers 29.6 mA/cm² above the band gap of 1.48 eV, of which a film 500 nm thick on a mirror, with no reflection at its front, absorbs 27.2. With only the radiative loss of a perfect absorber with that gap, a film's efficiency would be 29.7%. That is as uncertain as the absorption near the edge.", "The shift exceeds the gap that it corrects, so the strength of the absorption near the edge is uncertain. Where that absorption is strong, the index is uncertain too, even at long wavelengths. In a magnet one shift for all transitions is crude, and those within an ion's own shell, which colour many such crystals, are missing. Local fields would lower the index and the absorption most for light polarised perpendicular to its layers. In our tests on four layered semiconductors, that index less the one within the layers was 0.2 to 0.6 too high, so a large birefringence may be half the real one, and a small one many times too small or of the wrong sign. With Pa, spin–orbit coupling could lower the edge by anything from almost nothing to about 1.2 eV, and no value from this spectrum is corrected for that. If p, d or f levels of Pa form a band edge, spin–orbit coupling mixes them, which can brighten a weak or forbidden transition, though not one that parity forbids, and can shrink the spread between polarisations. r²SCAN+rVV10 misplaces the f levels of Pa, so the transitions from or to them are unreliable.", "The remaining notes are on the crystal's structure and ground state.", "The ground state's moments on protactinium are the spins alone, without the orbital moments that spin–orbit coupling brings. The real moments on protactinium, and their order, may be quite different, or they may vanish.", "Against the structure on which the magnetic orders were first compared, the lowest one's relaxation strains the crystal by up to 2.1%."]}, "run_times": {"this_property": ["HSE06 single point with band energies, 2 runs (12 atoms, 3×3×3 k-mesh, bands at 7 k-points, spin-polarised): 12 to 24 min each on 16 vCPUs (Intel Xeon).", "PBEsol+U single point, 2 runs (12 atoms, 8 k-points, spin-polarised): 20 s to 5.3 min each on 4 vCPUs (Intel Xeon).", "PBEsol+U search for the lowest filling of the orbitals (12 atoms, 8 k-points, spin-polarised, light settings): 5.3 min on 4 vCPUs (Intel Xeon).", "r²SCAN+rVV10 single point with independent-particle optics, 2 runs (12 atoms, 144 k-points, spin-polarised): 3.2 min (1 k-point for the optics, 50 empty bands) and 49 min (95 empty bands, k·p interpolation between the k-points) on 16 vCPUs (Intel Xeon).", "Together these used 24 vCPU-hours."]}}